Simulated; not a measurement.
{"series": "Wet etching of Si(GeH₃)(OH)₂–H, with 3 further water molecules", "what_changes": "the etchant", "about": "These values are gathered from the members' own records, and the series may have further members that aren't given here. A pair of members is compared in the methods that have both. The methods disagree on it if two put it in opposite orders, each by more than any stated margin, and it's otherwise too close to tell if one is within that margin. Signs are counted likewise. A percentage is null where the mean size is within the margin. Agreement between methods doesn't show that they're right.", "quantities": [{"quantity": "the free-energy barrier at 25 °C, in kJ/mol, as the largest rise from the separate reactants, their complex or an intermediate", "methods_and_checks": ["Each cluster is a free molecule, whose name gives the bond that breaks after a dash, or as atoms 1 and 2 of its SMILES, and one step's rate isn't a film's etch rate. The functionals' values are def2-TZVPD single points by PySCF 2.15.1, in SMD water unless another continuum is named, on B3LYP-D4's structures, which a learned potential proposed, and with B3LYP-D4's vibrations. Any CCSD(T) is Psi4 1.11's DLPNO, with MP2's correction to the basis limit and ωB97M-V's solvation. The separate reactants are the cluster alone, and the etchant with its waters, each at 1 mol/L but for water, which is pure. Every method's barrier is along the path whose top is the lowest found by ωB97M-V, though it may start from a minimum beside that path, and every method's highest free energy is on that same path, which needn't be the lowest by the other methods. These calculations missed their check against measurements. ωB97M-V's barriers are 13 kJ/mol (17%) off on average for molecules in water, and order 49 of 53 clearly different pairs rightly, but its differences are about as far off as the measured ones are large. Against films' etch rates it's 27 kJ/mol (30%) off for Si, Ge and their compounds, and 44 (54%) too low for metals' oxides. It orders only 24 of 35 clear pairs of films rightly, and wrongly makes nitride faster than silica in dilute HF, and Ge slower than Si in H₂O₂.", {"for": ["OH⁻"], "about": "Water's own path also runs in such a bath, so a barrier above water's doesn't mean that this etchant slows the step."}, {"for": ["H₂O₂, as an oxidant", "HO₂⁻, as an oxidant"], "about": "In our oxidations by peroxides, ωB97M-V is on average 14 kJ/mol (about 12% of the barrier) above CCSD(T) at 100 highest saddles whose O–O is over 1.7 Å, by up to 49, but on average level with it at 292 shorter ones. So a barrier with a long O–O is probably too high, and its choice between two mechanisms with unlike O–O lengths is unreliable."}, {"for": ["H₂O₂, as an oxidant", "HO₂⁻, as an oxidant"], "about": "The products' complex is the lowest oxidised form that was found, which may lie further steps beyond the last saddle."}], "members": [{"member": "water", "note": "Associative.", "ωB97M-V": 100.7, "PBE0-D3(BJ)": 87.9, "r²SCAN-D4": 74.2, "LC-ωPBE-D3(BJ)": 101.3, "ωB97M-V in C-PCM": 102.1}, {"member": "OH⁻", "note": "Associative.", "ωB97M-V": 47.6, "PBE0-D3(BJ)": 53.6, "r²SCAN-D4": 50.2, "LC-ωPBE-D3(BJ)": 49.6, "CCSD(T)": 55.0, "ωB97M-V in C-PCM": 42.0}, {"member": "HF", "note": "Associative. Its record lists a doubt.", "ωB97M-V": 68.7, "PBE0-D3(BJ)": 60.9, "r²SCAN-D4": 46.0, "LC-ωPBE-D3(BJ)": 72.4, "CCSD(T)": 75.8, "ωB97M-V in C-PCM": 68.7}, {"member": "F⁻", "note": "Associative.", "ωB97M-V": 69.1, "PBE0-D3(BJ)": 66.9, "r²SCAN-D4": 54.6, "LC-ωPBE-D3(BJ)": 80.5, "CCSD(T)": 80.1, "ωB97M-V in C-PCM": 58.5}, {"member": "HF₂⁻", "note": "Associative.", "ωB97M-V": 64.0, "PBE0-D3(BJ)": 60.5, "r²SCAN-D4": 50.0, "LC-ωPBE-D3(BJ)": 72.2, "ωB97M-V in C-PCM": 58.2}, {"member": "H₂O₂, as an oxidant", "note": "Oxidation in several steps.", "ωB97M-V": 124.2, "PBE0-D3(BJ)": 101.4, "r²SCAN-D4": 62.7, "LC-ωPBE-D3(BJ)": 142.4, "ωB97M-V in C-PCM": 122.5}, {"member": "HO₂⁻, as an oxidant", "note": "Oxidation in several steps.", "ωB97M-V": 62.3, "PBE0-D3(BJ)": 51.9, "r²SCAN-D4": 32.5, "LC-ωPBE-D3(BJ)": 89.2, "ωB97M-V in C-PCM": 59.0}], "agreement": {"margin": 4.0, "all methods": {"on_each_member's_sign": {"agree": 7, "disagree": 0}, "on_each_pair's_order": {"agree": 11, "disagree": 7, "too_close_to_tell": 3}}, "PBE0-D3(BJ) against ωB97M-V": {"on_each_member's_sign": {"agree": 7, "disagree": 0}, "on_each_pair's_order": {"agree": 17, "disagree": 0, "too_close_to_tell": 4}, "mean_difference": -7.64, "mean_absolute_difference_as_percent_of_the_mean_size": 12.2, "mean_absolute_difference_in_changes_between_members_as_percent_of_their_mean_size": 36.7}, "r²SCAN-D4 against ωB97M-V": {"on_each_member's_sign": {"agree": 7, "disagree": 0}, "on_each_pair's_order": {"agree": 14, "disagree": 3, "too_close_to_tell": 4}, "mean_difference": -23.8, "mean_absolute_difference_as_percent_of_the_mean_size": 32.0, "mean_absolute_difference_in_changes_between_members_as_percent_of_their_mean_size": 75.7}, "LC-ωPBE-D3(BJ) against ωB97M-V": {"on_each_member's_sign": {"agree": 7, "disagree": 0}, "on_each_pair's_order": {"agree": 16, "disagree": 2, "too_close_to_tell": 3}, "mean_difference": 10.1, "mean_absolute_difference_as_percent_of_the_mean_size": 13.2, "mean_absolute_difference_in_changes_between_members_as_percent_of_their_mean_size": 38.2}, "ωB97M-V in C-PCM against ωB97M-V": {"on_each_member's_sign": {"agree": 7, "disagree": 0}, "on_each_pair's_order": {"agree": 17, "disagree": 0, "too_close_to_tell": 4}, "mean_difference": -3.66, "mean_absolute_difference_as_percent_of_the_mean_size": 5.3, "mean_absolute_difference_in_changes_between_members_as_percent_of_their_mean_size": 16.5}, "CCSD(T) against ωB97M-V": {"on_each_member's_sign": {"agree": 3, "disagree": 0}, "on_each_pair's_order": {"agree": 2, "disagree": 0, "too_close_to_tell": 1}, "mean_difference": 8.5, "mean_absolute_difference_as_percent_of_the_mean_size": 13.8, "mean_absolute_difference_in_changes_between_members_as_percent_of_their_mean_size": 18.1}}}, {"quantity": "the path's highest free energy above the separate reactants at 25 °C, in kJ/mol", "methods_and_checks": ["Each cluster is a free molecule, whose name gives the bond that breaks after a dash, or as atoms 1 and 2 of its SMILES, and one step's rate isn't a film's etch rate. The functionals' values are def2-TZVPD single points by PySCF 2.15.1, in SMD water unless another continuum is named, on B3LYP-D4's structures, which a learned potential proposed, and with B3LYP-D4's vibrations. Any CCSD(T) is Psi4 1.11's DLPNO, with MP2's correction to the basis limit and ωB97M-V's solvation. The separate reactants are the cluster alone, and the etchant with its waters, each at 1 mol/L but for water, which is pure. Every method's barrier is along the path whose top is the lowest found by ωB97M-V, though it may start from a minimum beside that path, and every method's highest free energy is on that same path, which needn't be the lowest by the other methods. These calculations missed their check against measurements. ωB97M-V's barriers are 13 kJ/mol (17%) off on average for molecules in water, and order 49 of 53 clearly different pairs rightly, but its differences are about as far off as the measured ones are large. Against films' etch rates it's 27 kJ/mol (30%) off for Si, Ge and their compounds, and 44 (54%) too low for metals' oxides. It orders only 24 of 35 clear pairs of films rightly, and wrongly makes nitride faster than silica in dilute HF, and Ge slower than Si in H₂O₂.", {"for": ["OH⁻"], "about": "Water's own path also runs in such a bath, so a barrier above water's doesn't mean that this etchant slows the step."}, {"for": ["H₂O₂, as an oxidant", "HO₂⁻, as an oxidant"], "about": "In our oxidations by peroxides, ωB97M-V is on average 14 kJ/mol (about 12% of the barrier) above CCSD(T) at 100 highest saddles whose O–O is over 1.7 Å, by up to 49, but on average level with it at 292 shorter ones. So a barrier with a long O–O is probably too high, and its choice between two mechanisms with unlike O–O lengths is unreliable."}, {"for": ["H₂O₂, as an oxidant", "HO₂⁻, as an oxidant"], "about": "The products' complex is the lowest oxidised form that was found, which may lie further steps beyond the last saddle."}], "members": [{"member": "water", "ωB97M-V": 100.7, "PBE0-D3(BJ)": 87.9, "r²SCAN-D4": 74.2, "LC-ωPBE-D3(BJ)": 101.3, "ωB97M-V in C-PCM": 102.1}, {"member": "OH⁻", "ωB97M-V": 36.9, "PBE0-D3(BJ)": 40.4, "r²SCAN-D4": 32.2, "LC-ωPBE-D3(BJ)": 45.7, "CCSD(T)": 44.4, "ωB97M-V in C-PCM": 26.9}, {"member": "HF", "ωB97M-V": 68.7, "PBE0-D3(BJ)": 60.9, "r²SCAN-D4": 46.0, "LC-ωPBE-D3(BJ)": 72.4, "CCSD(T)": 75.8, "ωB97M-V in C-PCM": 68.7}, {"member": "F⁻", "ωB97M-V": 69.1, "PBE0-D3(BJ)": 66.9, "r²SCAN-D4": 54.6, "LC-ωPBE-D3(BJ)": 80.5, "CCSD(T)": 80.1, "ωB97M-V in C-PCM": 58.5}, {"member": "HF₂⁻", "ωB97M-V": 64.0, "PBE0-D3(BJ)": 60.5, "r²SCAN-D4": 50.0, "LC-ωPBE-D3(BJ)": 72.2, "ωB97M-V in C-PCM": 58.2}, {"member": "H₂O₂, as an oxidant", "ωB97M-V": 124.2, "PBE0-D3(BJ)": 101.4, "r²SCAN-D4": 62.7, "LC-ωPBE-D3(BJ)": 142.4, "ωB97M-V in C-PCM": 122.5}, {"member": "HO₂⁻, as an oxidant", "ωB97M-V": 62.3, "PBE0-D3(BJ)": 47.8, "r²SCAN-D4": 25.1, "LC-ωPBE-D3(BJ)": 89.2, "ωB97M-V in C-PCM": 50.7}], "agreement": {"margin": 4.0, "all methods": {"on_each_member's_sign": {"agree": 7, "disagree": 0}, "on_each_pair's_order": {"agree": 13, "disagree": 6, "too_close_to_tell": 2}}, "PBE0-D3(BJ) against ωB97M-V": {"on_each_member's_sign": {"agree": 7, "disagree": 0}, "on_each_pair's_order": {"agree": 18, "disagree": 0, "too_close_to_tell": 3}, "mean_difference": -8.59, "mean_absolute_difference_as_percent_of_the_mean_size": 12.8, "mean_absolute_difference_in_changes_between_members_as_percent_of_their_mean_size": 32.8}, "r²SCAN-D4 against ωB97M-V": {"on_each_member's_sign": {"agree": 7, "disagree": 0}, "on_each_pair's_order": {"agree": 16, "disagree": 2, "too_close_to_tell": 3}, "mean_difference": -25.9, "mean_absolute_difference_as_percent_of_the_mean_size": 34.4, "mean_absolute_difference_in_changes_between_members_as_percent_of_their_mean_size": 66.6}, "LC-ωPBE-D3(BJ) against ωB97M-V": {"on_each_member's_sign": {"agree": 7, "disagree": 0}, "on_each_pair's_order": {"agree": 16, "disagree": 2, "too_close_to_tell": 3}, "mean_difference": 11.1, "mean_absolute_difference_as_percent_of_the_mean_size": 14.8, "mean_absolute_difference_in_changes_between_members_as_percent_of_their_mean_size": 32.3}, "ωB97M-V in C-PCM against ωB97M-V": {"on_each_member's_sign": {"agree": 7, "disagree": 0}, "on_each_pair's_order": {"agree": 18, "disagree": 0, "too_close_to_tell": 3}, "mean_difference": -5.47, "mean_absolute_difference_as_percent_of_the_mean_size": 7.8, "mean_absolute_difference_in_changes_between_members_as_percent_of_their_mean_size": 19.9}, "CCSD(T) against ωB97M-V": {"on_each_member's_sign": {"agree": 3, "disagree": 0}, "on_each_pair's_order": {"agree": 2, "disagree": 0, "too_close_to_tell": 1}, "mean_difference": 8.53, "mean_absolute_difference_as_percent_of_the_mean_size": 14.7, "mean_absolute_difference_in_changes_between_members_as_percent_of_their_mean_size": 12.1}}}, {"quantity": "the free energy of the whole reaction with the neutral reagent, between separate molecules with no explicit water at 25 °C, in kJ/mol", "methods_and_checks": ["Each cluster is a free molecule, whose name gives the bond that breaks after a dash, or as atoms 1 and 2 of its SMILES, and one step's rate isn't a film's etch rate. The functionals' values are def2-TZVPD single points by PySCF 2.15.1, in SMD water unless another continuum is named, on B3LYP-D4's structures, which a learned potential proposed, and with B3LYP-D4's vibrations. Any CCSD(T) is Psi4 1.11's DLPNO, with MP2's correction to the basis limit and ωB97M-V's solvation. The separate reactants are the cluster alone, and the etchant with its waters, each at 1 mol/L but for water, which is pure.", "Against eight measured equilibria, ωB97M-V's net reactions are 28 kJ/mol (109%) too favourable for the four in which HF replaces a borate's OH, and 6 (47%) off on average for the rest.", {"for": ["HF"], "about": "Against the NBS tables (Wagman et al., J. Phys. Chem. Ref. Data 11, Suppl. 2, 1982), ωB97M-V in SMD hydrates a lone HF 14 kJ/mol (43%) too weakly, and a water 4 kJ/mol (16%) too strongly, which by itself makes the side with HF too high."}], "members": [{"member": "water", "ωB97M-V": -90.4, "PBE0-D3(BJ)": -83.0, "r²SCAN-D4": -96.7, "LC-ωPBE-D3(BJ)": -85.9, "CCSD(T)": -88.9, "ωB97M-V in C-PCM": -98.1}, {"member": "HF", "ωB97M-V": -126.3, "PBE0-D3(BJ)": -116.8, "r²SCAN-D4": -133.7, "LC-ωPBE-D3(BJ)": -120.7, "CCSD(T)": -124.4, "ωB97M-V in C-PCM": -130.4}, {"member": "H₂O₂, as an oxidant", "ωB97M-V": -447.9, "PBE0-D3(BJ)": -441.3, "r²SCAN-D4": -445.9, "LC-ωPBE-D3(BJ)": -447.9, "CCSD(T)": -459.3, "ωB97M-V in C-PCM": -445.7}], "agreement": {"margin": 4.0, "all methods": {"on_each_member's_sign": {"agree": 3, "disagree": 0}, "on_each_pair's_order": {"agree": 3, "disagree": 0}}, "PBE0-D3(BJ) against ωB97M-V": {"on_each_member's_sign": {"agree": 3, "disagree": 0}, "on_each_pair's_order": {"agree": 3, "disagree": 0}, "mean_difference": 7.83, "mean_absolute_difference_as_percent_of_the_mean_size": 3.5, "mean_absolute_difference_in_changes_between_members_as_percent_of_their_mean_size": 0.8}, "r²SCAN-D4 against ωB97M-V": {"on_each_member's_sign": {"agree": 3, "disagree": 0}, "on_each_pair's_order": {"agree": 3, "disagree": 0}, "mean_difference": -3.9, "mean_absolute_difference_as_percent_of_the_mean_size": 2.4, "mean_absolute_difference_in_changes_between_members_as_percent_of_their_mean_size": 2.6}, "LC-ωPBE-D3(BJ) against ωB97M-V": {"on_each_member's_sign": {"agree": 3, "disagree": 0}, "on_each_pair's_order": {"agree": 3, "disagree": 0}, "mean_difference": 3.37, "mean_absolute_difference_as_percent_of_the_mean_size": 1.5, "mean_absolute_difference_in_changes_between_members_as_percent_of_their_mean_size": 1.6}, "CCSD(T) against ωB97M-V": {"on_each_member's_sign": {"agree": 3, "disagree": 0}, "on_each_pair's_order": {"agree": 3, "disagree": 0}, "mean_difference": -2.67, "mean_absolute_difference_as_percent_of_the_mean_size": 2.2, "mean_absolute_difference_in_changes_between_members_as_percent_of_their_mean_size": 3.7}, "ωB97M-V in C-PCM against ωB97M-V": {"on_each_member's_sign": {"agree": 3, "disagree": 0}, "on_each_pair's_order": {"agree": 3, "disagree": 0}, "mean_difference": -3.2, "mean_absolute_difference_as_percent_of_the_mean_size": 2.1, "mean_absolute_difference_in_changes_between_members_as_percent_of_their_mean_size": 2.8}}}]}